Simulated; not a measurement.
{"formula": "CaZnV2O6", "space_group": "P-1", "property": "orbital make-up of the electronic states", "method": {"name": "r²SCAN+U (U = 1 eV on V), with Löwdin's projections of the states", "program": "our DFT code", "known_error": "In our tests on eleven compounds of Cr to Ni, VASP's U, which acts on other orbitals than our DFT code's, gave the d states 1 to 9 points more of the valence edge, in one made the lowest empty state another band's, and moved the d states' centre up by up to 0.4 eV and the anion's p down by up to 0.6 in the five where those were compared, while another choice of orbitals often changes a share by 10 to 60% of itself."}, "notes": ["Our DFT code projects the states on free atoms' orbitals, made orthogonal by Löwdin's method, and our own script averages over energy, so counts and shares are approximate.", "A shell's centre is the mean energy of the middle 80% of its filled states, over all its element's atoms, and its marks are the means around their 10% and 90% points. Its count includes its share of the bonds, so a formally empty shell has one too.", "What a shell has below the lowest energy that is counted, as in the 2s bands of N, O and F, is left out, so its count can be short.", "In our tests against measurement (in arXiv:1505.05245 and arXiv:2007.11150), r²SCAN put the d states of Zn and Cd 1.6 to 3.2 eV too high.", "Energies are from the valence-band top, and states are counted down to −12 eV, or −17 for Zn 3d. A shell may have gaps between its marks, so its centre is a mean and needn't be a level. Weight in a distant band can pull a mark far out, and the centre too.", "The U lowers the filled states of the shell that it acts on and raises the empty ones, so these figures depend on its size.", "The shares of the highest filled and the lowest empty state are means over any states that are degenerate with them. Those within 0.3 eV can differ, since a flatter band nearby can outweigh that state.", "The rest of the states lies in shells that aren't named, such as most elements' outer s, or in no orbital, as between the atoms. Most metals' empty p shells aren't projected on, so their neighbours' counts and shares take in part of that weight.", "The empty d shell of Ca is projected on for the shares, and not for the counts.", "The d shell of Ca is wide enough to take in part of the neighbours' states, so its weight in the filled states can be too high.", "The remaining notes are on the crystal's structure and ground state.", "r²SCAN+U can choose the wrong magnetic order, or give one to a crystal that really has none.", "A U can give moments to a compound with one d electron that really has none, as it does the metal SrVO₃, and VO₂, whose ions really pair.", "With a U, an order of the d orbitals can distort a crystal far more than it really does."], "caution": "The crystal's structure or ground state is in some doubt; see the notes after the results.", "values": {"filled_shells": {"Zn 3d": {"electrons_per_atom": 9.9, "centre_eV": -6.51, "lower_mark_eV": -7.2, "upper_mark_eV": -3.9}, "V 3d": {"electrons_per_atom": 3.0, "centre_eV": -4.21, "lower_mark_eV": -6.6, "upper_mark_eV": -0.4}, "O 2p": {"electrons_per_atom": 5.0, "centre_eV": -4.5, "lower_mark_eV": -6.6, "upper_mark_eV": -2.7}}, "shares_within_0.3_eV_of_the_valence_band_top_percent": {"V 3d": 68, "O 2p": 27, "Ca 3d": 1, "Zn 3d": 1, "the rest": 4}, "shares_within_0.3_eV_of_the_conduction_band_bottom_percent": {"V 3d": 74, "O 2p": 19, "Ca 3d": 1, "the rest": 5}, "shares_of_the_highest_filled_state_percent": {"V 3d": 64, "O 2p": 32, "Ca 3d": 1, "Zn 3d": 1, "the rest": 3}, "shares_of_the_lowest_empty_state_percent": {"V 3d": 76, "O 2p": 17, "Ca 3d": 1, "the rest": 6}, "other_spins_edge_below_the_valence_band_top_eV": 2.28, "other_spins_edge_above_the_conduction_band_bottom_eV": 0.74, "top_and_bottom_have_opposite_spins": false}, "structure": {"cell": {"a": 6.01, "b": 6.882, "c": 7.212, "alpha": 96.79, "beta": 106.15, "gamma": 106.65}, "sites": [["Ca", "2i", 0.2185, 0.0642, 0.3716], ["Zn", "2i", 0.2674, 0.8195, 0.7193], ["V", "2i", 0.1916, 0.5838, 0.2527], ["V", "2i", 0.3178, 0.2769, 0.9348], ["O", "2i", 0.0102, 0.7218, 0.1266], ["O", "2i", 0.0641, 0.347, 0.3123], ["O", "2i", 0.2096, 0.0821, 0.696], ["O", "2i", 0.3554, 0.775, 0.4758], ["O", "2i", 0.4009, 0.1438, 0.1121], ["O", "2i", 0.4018, 0.5543, 0.1141]], "relaxed_in": "r²SCAN+U (U = 1 eV on V)", "starting_structure": "a calculated one from the Alexandria database"}, "ground_state": {"method": "r²SCAN+U", "program": "our DFT code", "energy_above_hull_meV_per_atom": 98, "magnetic_order": "ferromagnetic", "kind_of_order_is_decided_in_this_method": false}, "notes_on_the_results": {"notes": ["The remaining notes are on the crystal's structure and ground state.", "The crystal's relaxation moved far from the starting structure.", "The crystal's relaxation began in space group C2/c with 20 atoms in the primitive cell, and didn't keep that symmetry.", "The magnetic order is undecided, since an order that lay near or below parallel spins in rougher runs has no final run on this structure.", "The electrons with a U may settle in several states, and this is the lowest that a search found in this cell."]}, "run_times": {"this_property": ["Our DFT code, r²SCAN+U single point with density of states, 2 runs (20 atoms, 150 k-points, 720-point k-mesh for the density of states, spin-polarised): 3.1 to 3.5 min each on 16 vCPUs (AMD EPYC).", "Of these, the runs added for the analysis of the shells (methods run: r²SCAN+U) used 50 vCPU-minutes.", "Of these, the runs added for the analysis of the band edges (methods run: r²SCAN+U) used 57 vCPU-minutes.", "A calculation may also rest on runs that weren't added for it."]}}